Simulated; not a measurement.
{"formula": "Y6InAl", "space_group": "P4/mmm", "property": "optical response and colour of a metal", "method": {"name": "r²SCAN", "program": "dft", "known_error": "In our tests on 21 metals, its reflectance near 633 nm missed the measured one by 4 percentage points in the median, but by 19 to 28 in copper, TiN and AuAl₂, and in an earlier test by 38 in VN."}, "notes": ["The spectrum is that of independent particles, without local fields or spin–orbit coupling. The free electrons' damping isn't calculated, but taken as 0.1 eV. The transitions between bands are smeared by 0.1 eV, and their lifetimes, which would smooth peaks and dips, are left out.", "A reflectance is a flat surface's at normal incidence, and the colour is that of its mirror reflection in daylight. They and ε are means over polarisations. The film is free-standing and has that mean ε, and the sunlight is AM1.5G. The sphere is far smaller than the wavelength, and a value for a range is a mean over photon energy.", "These are the figures of the magnetic order that is given, and can change much with that order. The plasma energy and colour can be far off if the moments are false.", "The lowest plasmon is taken as the first energy at which ε₁ rises through zero with an ε₂ under 2, or under 5 if that zero is sharp. The strongest peak of energy loss can lie far higher. Over 8 eV ε₁ often grazes zero, so the plasmon can be many eV wide, and another zero could have counted. Its energy hasn't been tested against measurement.", "The remaining notes are on the crystal's structure and ground state.", "r²SCAN can give a metal moments that are too large, or that the real one lacks, and can choose the wrong order."], "structure": {"cell": {"a": 4.837, "c": 9.67}, "sites": [["Y", "1a", 0, 0, 0], ["Y", "1b", 0, 0, 0.5], ["Y", "4i", 0, 0.5, 0.2547], ["In", "1c", 0.5, 0.5, 0], ["Al", "1d", 0.5, 0.5, 0.5]], "relaxed_in": "r²SCAN", "starting_structure": "a calculated one from the Alexandria database"}, "values": {"unscreened_plasma_energy_of_free_electrons_eV": 2.69, "least_unscreened_plasma_energy_over_polarisations_eV": 2.63, "polarisation_of_plasmon_and_onset": "none, as they are those of the mean ε", "lowest_plasmon_eV": 12.57, "interband_onset_eV": null, "reflectance_percent": {"450 nm": 43, "550 nm": 53, "633 nm": 64, "650 nm": 65}, "permittivity_at_633_nm": {"ε1": -9.2, "ε2": 14}, "interband_ε2": {"0.5 eV": 37, "0.75 eV": 34, "1 eV": 33, "1.25 eV": 35, "1.5 eV": 37, "2 eV": 13, "3 eV": 8.0, "5 eV": 8.3}, "plasmonic_quality_−ε1/ε2_at_633_nm": 0.66, "colour_CIELAB": {"L*": 79, "a*": 3, "b*": 12, "C*": 13}, "sunlight_absorbed_by_an_opaque_piece_percent": 42, "daylight_through_a_10_nm_film_percent": 36, "width_of_hyperbolic_range_eV": 0.0, "absorption_of_a_small_sphere_in_water_um2_per_um3": {"400 to 700 nm": 26, "700 to 1350 nm": 4.1}, "mean_interband_ε2_from_800_to_2500_nm": 35}, "ground_state": {"method": "r²SCAN", "program": "dft", "energy_above_hull_meV_per_atom": 54, "magnetic_order": "ferromagnetic"}, "notes_on_the_results": {"notes": ["The free electrons' plasma energy is 2.69 eV (2.7 across c and 2.6 along c). The mean ε₁ first rises through zero at 0.60 eV, but with an ε₂ of 38 that is too damped to count as a plasmon. The lowest zero that is sharp, or has little loss, is the plasmon at 12.57 eV.", "Up to 8 eV, the mean ε₂ of the transitions between bands has local peaks of 10 at 3.6 eV and 8.4 at 5.0 eV. It is already over 1 at 0.3 eV, the lowest energy that is looked at, so no onset is given. A clear window, in which it stays under 1 just above the plasmon, is looked for only where the plasmon lies under 5 eV.", "Between 0.5 and 5 eV, a small sphere of it in water absorbs with its most prominent peak at 2.76 eV, where its cross-section for each volume is 38 μm² per μm³ and ε is −1.5 + 7.2i. By 5 eV that cross-section has risen further, to 58. The sphere's plasmon needs ε₁ near −3.5 and a small ε₂."]}, "run_times": {"this_property": ["r²SCAN single point with independent-particle optics (8 atoms, 384 k-points, 192-point k-mesh for the optics, 136 bands, k·p interpolation between the k-points, spin-polarised): 2.5 min on 4 vCPUs (Intel Xeon)."]}}